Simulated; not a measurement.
{"formula": "Mg4Ta2O9", "space_group": "P-3c1", "property": "relaxed structure and ground state", "method": {"name": "revPBE+D3", "program": "dft", "in_general": "The crystal is relaxed with density functional theory in a plane-wave PAW code, using revPBE+D3, with spin. That is revPBE, a GGA functional, with the D3(BJ) correction for dispersion forces. DFT starts from a learned potential's guess (PET-MAD or PET-OMat) where that lies near the starting structure, and from the starting structure too where the guess goes far. A few collinear magnetic orders are tried wherever a moment survives, and the relaxation keeps the starting symmetry unless such an order lowers it. All this is at 0 K, for perfectly ordered crystals, without zero-point energy, spin–orbit coupling or a Hubbard U."}, "structure": {"cell": {"a": 5.17, "c": 14.028}, "sites": [["Mg", "4d", "1/3", "2/3", 0.0171], ["Mg", "4d", "1/3", "2/3", 0.3091], ["Ta", "4c", 0, 0, 0.1425], ["O", "6f", 0.2897, 0, 0.25], ["O", "12g", 0.0279, 0.3472, 0.9154]], "relaxed_in": "revPBE+D3", "starting_structure": "a measured one from the Crystallography Open Database", "before_relaxation": {"space_group": "P-3c1", "cell": {"a": 5.165, "c": 14.046}, "sites": [["Mg", "4d", "1/3", "2/3", 0.0164], ["Mg", "4d", "1/3", "2/3", 0.3085], ["Ta", "4c", 0, 0, 0.1426], ["O", "6f", 0.29, 0, 0.25], ["O", "12g", 0.033, 0.351, 0.914]]}}, "values": {"volume_Å3_per_atom": 10.82, "density_g_per_cm3": 6.17, "formation_energy_eV_per_atom": -2.812, "band_gap_eV": 4.33, "least_direct_gap_eV": 4.33, "magnetic_order": "none"}, "measured": ["Measured at an unlisted temperature: a = 5.165 Å and c = 14.046 Å (Halle and Müller-Buschbaum, Zeitschrift für anorganische und allgemeine Chemie, 1988; COD 2002422). The relaxed volume is 0.1% larger. In the measured cell, the relaxed fractional coordinates put every atom within 0.04 Å of its measured place."], "notes_on_the_results": {"notes": ["Relaxed Mg₄Ta₂O₉: space group P-3c1, 30 atoms in the primitive cell, 10.82 Å³ per atom, 6.17 g/cm³", "Neighbours: Mg1 has 6 O (3 at 2.06 and 3 at 2.16 Å) [MgO₆ octahedron, angles 81 to 101°]. Mg2 has 6 O (3 at 2.02 and 3 at 2.20 Å) [MgO₆ octahedron, angles 79 to 104°]. Ta has 6 O (3 at 1.91 and 3 at 2.13 Å) [TaO₆ octahedron, uneven bonds, angles 75 to 103°]. O1 has 2 Mg at 2.02 Å and 2 Ta at 2.13 Å. O2 has 1 Ta at 1.91 Å and 3 Mg (1 at 2.06, 1 at 2.16 and 1 at 2.20 Å). The shortest Mg–Mg distance is 2.92 Å, Ta–Ta 3.02 Å and Mg–Ta 3.06 Å.", "Formation energy: −2.812 eV per atom, from hcp Mg (space group P6_3/mmc), bcc Ta (space group Im-3m) and O₂ molecules.", "Magnetism: no moments survive from a start with parallel spins.", "Band gap (revPBE+D3): 4.33 eV, direct, at Γ. The valence bands are as high at K, to within 0.01 eV."]}, "run_times": {"this_calculation": ["revPBE+D3 single point, 2 runs (30 atoms): 7 s (144 k-points) and 10 s (36 k-points, spin-polarised) on 4 vCPUs (AMD EPYC).", "revPBE+D3 relaxation (30 atoms, 36 k-points, 7 steps): 23 s on 4 vCPUs (AMD EPYC).", "revPBE+D3 single point with band energies (30 atoms, 36 k-points, bands at 49 k-points): 13 s on 16 vCPUs (Intel Xeon).", "revPBE+D3 single point with band energies (30 atoms, 36 k-points, bands at 16 k-points): 8 s on 4 vCPUs (AMD EPYC).", "s-dftd3, D3 dispersion energies at several volumes (30 atoms): 1 s on 4 vCPUs (AMD EPYC).", "Together these used 6.7 vCPU-minutes."]}}